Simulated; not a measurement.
{"formula": "ZrOSe", "space_group": "P2_13", "property": "lattice thermal conductivity", "of": {"temperature_K": 600}, "method": {"name": "the phonons' Boltzmann equation with three-phonon, four-phonon and isotope scattering, and wave-like tunnelling between branches, on forces from r²SCAN", "program": "The DFT code, phono3py 4.13 and FourPhonon 1.3, with our own scripts for the force constants", "known_error": "In our test of r²SCAN near 300 K on 44 crystals that are bonded in three dimensions, it lay typically 13% above single crystals' measured values and 50% above polycrystals', and one in ten was off by a factor of 2."}, "notes": ["The crystal is taken as perfectly ordered, and any mixing of its elements on one kind of site, as in a solid solution, would usually lower the conductivity, and greatly if their masses differ widely.", "The conductivity is a mean over directions, for the perfect lattice as it is at 0 K, whether or not that survives to this temperature.", "The force constants were fitted to the forces in 90 randomly displaced supercells, with Born charges found by perturbation theory with r²SCAN.", "The strongest bonds set the cubic forces' share, which says little of a loosely held atom.", "The carriers' medians are weighted by the heat that each mode carries, and that of the free path needn't be the product of the other two. These medians follow whichever modes still carry the heat, so more scattering can raise them.", "Branches are counted from the lowest at each wavevector.", "The phonons' mesh has 729 wavevectors, and a listed mode's share of the heat is that of all its equivalent wavevectors together. The modes nearest Γ also stand for the longer waves that the mesh misses, so their shares, and those of the lowest frequencies, depend on the mesh.", "Tunnelling between branches is in the conductivity, and is left out of the shares of the heat and of the medians.", "Wavevectors q are in the reciprocal axes of the conventional cell.", "The remaining notes are on the crystal's structure and ground state.", "The gap in r²SCAN is typically 20 to 30% too narrow, by our tests."], "values": {"conductivity_W_per_m_K": 4.0, "isotopically_pure_conductivity_W_per_m_K": 4.1, "conductivity_in_100_nm_grains_W_per_m_K": 3.0, "frequency_below_which_heat_is_carried_in_100_nm_grains_cm-1": {"50%": 77, "90%": 163}, "percent_of_heat_by_the_lowest_three_branches_in_100_nm_grains": 70, "lattice_thermal_diffusivity_mm2_per_s": 1.7, "isochoric_heat_capacity_MJ_per_m3_K": 2.39, "heat_carriers": {"median_free_path_nm": 22, "median_speed_km_per_s": 2.7, "median_lifetime_ps": 6.4, "percent_of_heat_capacity_that_carries_half_the_heat": 1.1}, "frequency_below_which_heat_is_carried_cm-1": {"50%": 63, "90%": 144}, "percent_of_heat_by_frequency_cm-1": {"0 to 20": 2, "20 to 40": 22, "40 to 60": 21, "60 to 80": 18, "80 to 100": 11, "100 to 120": 8, "120 to 140": 6, "140 to 160": 3, "160 to 180": 2, "180 to 200": 2, "over 200": 4}, "percent_of_heat_by_branch": {"1": 26, "2": 24, "3": 28, "4": 5, "5": 2, "6": 2, "7 to 36": 14}, "modes_that_carry_the_most_heat": [{"branch": 3, "at": "q = (1/9, 0, 0)", "equivalent_wavevectors": 6, "frequency_cm-1": 35, "speed_km_per_s": 5.5, "lifetime_ps": 32, "percent_of_heat": 8.0}, {"branch": 3, "at": "q = (1/9, 1/9, 0)", "equivalent_wavevectors": 12, "frequency_cm-1": 51, "speed_km_per_s": 5.5, "lifetime_ps": 15, "percent_of_heat": 6.4}, {"branch": 1, "at": "q = (1/9, 1/9, 0)", "equivalent_wavevectors": 12, "frequency_cm-1": 25, "speed_km_per_s": 2.8, "lifetime_ps": 39, "percent_of_heat": 4.3}, {"branch": 2, "at": "q = (1/9, 1/9, 0)", "equivalent_wavevectors": 12, "frequency_cm-1": 28, "speed_km_per_s": 3.1, "lifetime_ps": 22, "percent_of_heat": 3.0}, {"branch": 2, "at": "q = (1/9, 0, 0)", "equivalent_wavevectors": 6, "frequency_cm-1": 20, "speed_km_per_s": 3.1, "lifetime_ps": 31, "percent_of_heat": 2.6}, {"branch": 3, "at": "q = (2/9, 1/9, 1/9)", "equivalent_wavevectors": 24, "frequency_cm-1": 85, "speed_km_per_s": 4.7, "lifetime_ps": 5.2, "percent_of_heat": 2.5}, {"branch": 1, "at": "q = (1/9, 0, 0)", "equivalent_wavevectors": 6, "frequency_cm-1": 20, "speed_km_per_s": 3.0, "lifetime_ps": 32, "percent_of_heat": 2.4}, {"branch": 2, "at": "q = (2/9, 1/9, 1/9)", "equivalent_wavevectors": 24, "frequency_cm-1": 46, "speed_km_per_s": 2.9, "lifetime_ps": 13, "percent_of_heat": 2.3}], "heat_capacity_weighted_anharmonic_linewidth_percent_of_frequency": 1.6, "cubic_forces_at_classical_thermal_displacements_percent_of_harmonic": 19, "four_phonon_percent_of_heat_carrying_phonons_scattering": 5, "tunnelling_percent_of_conductivity": 5}, "structure": {"cell": {"a": 5.845}, "sites": [["Zr", "4a", 0.0779, 0.0779, 0.0779], ["O", "4a", 0.6504, 0.6504, 0.6504], ["Se", "4a", 0.3413, 0.3413, 0.3413]], "relaxed_in": "r²SCAN", "starting_structure": "a calculated one from the Materials Project"}, "ground_state": {"method": "r²SCAN", "program": "dft", "energy_above_hull_meV_per_atom": 34, "magnetic_order": "none"}, "notes_on_the_results": {"notes": ["The conductivity would be 6% higher without four-phonon scattering, and 1% higher in the relaxation-time approximation.", "Our own correction for the longest sound waves, which phono3py's mesh samples poorly, gives 11% of the conductivity.", "The grains' walls are taken to scatter every phonon. The conductivity in grains includes 0.21 W/(m K) of tunnelling, which was calculated again with the walls' scattering added to the modes' widths.", "Tunnelling isn't calculated again for the mean values without four-phonon scattering and with one isotope of each element, but is held at 0.21 W/(m K).", "By the fitted force constants, the lowest optical mode at Γ is 136 cm⁻¹, with 89% of its kinetic energy on Zr; and the lowest mode of the waves that double the cell, at X, is 80 cm⁻¹, moving the atoms mostly across the wavevector, with 54% of its kinetic energy on Zr and 39% on Se. A mode can be low because its atoms are heavy, so these shares needn't show which atom is held most loosely.", "A separate calculation of its harmonic spectrum, by frozen waves, found no imaginary mode at its own wavevectors.", "The remaining notes are on the crystal's structure and ground state.", "An estimate puts this formula's other structure higher. It rests on a stored DFT result in the DFT code's r²SCAN+rVV10, shifted by a fit to the scale of the DFT code's r²SCAN. Only the shift depends on a structure that a learned potential relaxed."]}, "run_times": {"this_property": ["Drawing of randomly displaced supercells: 1 s on 4 vCPUs (Intel Xeon).", "r²SCAN single point, 59 runs: from 11 s (48 atoms, 3 k-points) to 78 s (48 atoms, 6 k-points) on 4 vCPUs, summing to 26 min.", "r²SCAN single point, 35 runs: from 7 s to 37 s (both of those: 60 atoms, 6 k-points) on 16 vCPUs, summing to 9.6 min.", "r²SCAN DFPT permittivity and Born charges with their ground state (12 atoms, 5×5×5 k-mesh, further k-points of its own for the field's response): 13 s on 4 vCPUs (AMD EPYC 9R45).", "phono3py and FourPhonon, phonon Boltzmann transport with three-phonon scattering and randomly sampled four-phonon processes, after a fit of force constants to given forces (12 atoms, 729 three-phonon q-points): 84 s on 16 vCPUs (AMD EPYC).", "Together these used 4.7 vCPU-hours."]}}